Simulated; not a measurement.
{"material": "AgAuZn2", "structure_type": "space group Fm-3m", "space_group": "Fm-3m (225)", "method": "Plane-wave PAW DFT, on a perfect, fully ordered crystal. r²SCAN, PBEsol and RPBE each relaxed it at 0 K within its space group, and searched its primitive cell for a lower electronic or magnetic state. Each keeps its own lattice. The main method is r²SCAN, whose lattice and moments any further method takes, with no such search. Spin–orbit coupling is left out unless it's named. Each film or square line is a flawless single crystal at 295 K, with the bulk's bands, and with walls that are assumed to scatter every electron diffusely. Grain boundaries, liners, surface states and confinement are left out, so the narrowest widths only show that model's limit. It's solved in the relaxation-time approximation, in which each state takes the transport time of the nearest patch of the Fermi surface in the bulk's full Boltzmann solution for scattering by phonons. A mean is over 192 evenly spread orientations, as for long grains in series.", "lab_check": "This model passed its lab check on elemental metals' films. With diffuse faces the main method differed from 16 measured rises in resistivity of thin single-crystal films, of 6 elemental metals and nearly all from one laboratory, by 39% on average (12 too low), where our limit for passing is 50%, and gave about half of the one magnet's. It differed from 12 less certain values by a factor of 1.5 on average. An earlier study of this model missed a stricter limit on more films. Lines are unchecked. No compound has a firm check.", "conventional_cell_by_method": {"r²SCAN": {"a_A": 6.2844}, "PBEsol": {"a_A": 6.2413}, "RPBE": {"a_A": 6.4413}}, "primitive_cell_in_r²SCAN": {"vectors_A": [[0.0, 3.1422, 3.1422], [3.1422, 0.0, 3.1422], [3.1422, 3.1422, 0.0]], "fractional_sites": [["Ag", 0.0, 0.0, 0.0], ["Au", 0.5, 0.5, 0.5], ["Zn", 0.25, 0.25, 0.25], ["Zn", 0.75, 0.75, 0.75]]}, "largest_difference_from_a_fuller_solution_on_the_Cartesian_axes_at_5_to_20_nm_percent": {"r²SCAN": 0.5, "PBEsol": 0.6, "RPBE": 0.3, "r²SCAN with spin–orbit coupling": 0.5}, "widths_nm": [2, 3, 4, 5, 7, 10, 15, 20, 30, 50], "mean_resistivity_uohm_cm": {"r²SCAN": {"bulk": 6.49, "film": [24.2, 18.9, 16.1, 14.4, 12.2, 10.6, 9.2, 8.5, 7.79, 7.24], "line": [47.3, 33.9, 27.1, 23.0, 18.3, 14.7, 11.9, 10.5, 9.06, 7.97]}, "PBEsol": {"bulk": 6.35, "film": [23.7, 18.6, 15.8, 14.1, 12.0, 10.4, 9.04, 8.34, 7.64, 7.09], "line": [46.5, 33.3, 26.7, 22.6, 18.0, 14.5, 11.7, 10.3, 8.9, 7.82]}, "RPBE": {"bulk": 8.51, "film": [27.5, 21.8, 18.7, 16.8, 14.6, 12.8, 11.3, 10.6, 9.84, 9.27], "line": [51.1, 37.1, 30.0, 25.7, 20.7, 17.0, 14.0, 12.6, 11.1, 10.0]}, "r²SCAN with spin–orbit coupling": {"bulk": 7.11, "film": [25.3, 19.9, 17.0, 15.2, 13.0, 11.3, 9.85, 9.14, 8.42, 7.86], "line": [48.7, 35.0, 28.1, 23.9, 19.1, 15.4, 12.6, 11.1, 9.71, 8.61]}}, "least_and_most_of_the_orientations_tried_in_r²SCAN_uohm_cm": {"film": {"5 nm": [12.6, 15.6], "10 nm": [9.72, 11.3], "20 nm": [8.08, 8.87]}, "line": {"5 nm": [19.4, 24.8], "10 nm": [13.2, 15.4], "20 nm": [9.82, 10.8]}}, "by_top_face_in_r²SCAN_uohm_cm": {"(001), with the current along [110]": {"film": {"5 nm": 15.6, "10 nm": 11.3, "20 nm": 8.87}, "line": {"5 nm": 24.6, "10 nm": 15.3, "20 nm": 10.7}}, "(001), with the current at right angles to [110]": {"film": {"5 nm": 15.6, "10 nm": 11.3, "20 nm": 8.87}, "line": {"5 nm": 24.6, "10 nm": 15.3, "20 nm": 10.7}}, "(110), with the current along [1-10]": {"film": {"5 nm": 12.6, "10 nm": 9.72, "20 nm": 8.08}, "line": {"5 nm": 24.6, "10 nm": 15.3, "20 nm": 10.7}}, "(110), with the current at right angles to [1-10]": {"film": {"5 nm": 12.7, "10 nm": 9.99, "20 nm": 8.35}, "line": {"5 nm": 23.0, "10 nm": 14.8, "20 nm": 10.6}}, "(111), with the current along [10-1]": {"film": {"5 nm": 15.2, "10 nm": 10.9, "20 nm": 8.58}, "line": {"5 nm": 24.8, "10 nm": 15.4, "20 nm": 10.7}}, "(111), with the current at right angles to [10-1]": {"film": {"5 nm": 15.2, "10 nm": 10.9, "20 nm": 8.58}, "line": {"5 nm": 22.1, "10 nm": 14.3, "20 nm": 10.3}}}, "mean_resistivity_of_a_10_nm_line": {"range_across_methods_as_percent_of_their_mean": 16.0, "over_copper's_in_the_same_functional": {"r²SCAN": 1.81, "PBEsol": 1.8, "RPBE": 1.96, "r²SCAN with spin–orbit coupling": 1.9}}, "mean_resistivity_of_a_5_nm_line": {"range_across_methods_as_percent_of_their_mean": 13.0, "over_copper's_in_the_same_functional": {"r²SCAN": 1.59, "PBEsol": 1.58, "RPBE": 1.66, "r²SCAN with spin–orbit coupling": 1.65}}, "run_times": ["r²SCAN relaxation of the crystal, with a search for lower electronic states, in the DFT code (4 atoms): 16 s on 32 vCPUs (AMD EPYC).", "PBEsol relaxation of the crystal, with a search for lower electronic states, in the DFT code (4 atoms): 37 s on 32 vCPUs (Intel Xeon).", "RPBE relaxation of the crystal, with a search for lower electronic states, in the DFT code (4 atoms): 33 s on 32 vCPUs (Intel Xeon).", "r²SCAN phonons and phonon-limited resistivity, in the DFT code (4 atoms): 219 s on 32 vCPUs (AMD EPYC).", "PBEsol phonons and phonon-limited resistivity, in the DFT code (4 atoms): 37 s on one H100.", "RPBE phonons and phonon-limited resistivity, in the DFT code (4 atoms): 46 s on one H100.", "r²SCAN with spin–orbit coupling phonons and phonon-limited resistivity, in the DFT code (4 atoms): 112 s on one H100."]}